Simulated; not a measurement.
{"formula": "GaSnS3", "space_group": "P2_1", "property": "plasma frequency and Fermi velocity", "method": {"name": "r²SCAN+rVV10", "program": "The DFT code and BoltzTraP2 26.3.1", "known_error": "In our tests on 28 metals, its plasma frequencies missed the measured ones by 13% in the median and were mostly too high, most of all in the magnets Fe and FeSn, at 1.7 and 2.6 times the measured."}, "notes": ["BoltzTraP2 interpolated the bands from 726 irreducible k-points. The sums over the Fermi surface are at 300 K, without spin–orbit coupling. The plasma frequency is Drude's, unscreened. All electrons are taken to have one mean free path λ, which isn't calculated. Correlations that make electrons heavier are left out."], "values": {"plasma_frequency_eV": 1.94, "rms_fermi_velocity_1e5_m_per_s": 4.14, "resistivity_times_mean_free_path_1e-16_ohm_m2": 54.7, "lowest_plasma_frequency_eV": 0.68, "highest_plasma_frequency_eV": 2.63, "resistivity_times_mean_free_path_along_best_axis_1e-16_ohm_m2": 28.8, "resistivity_times_mean_free_path_along_worst_axis_1e-16_ohm_m2": 448}, "structure": {"cell": {"a": 3.724, "b": 6.299, "c": 9.87, "beta": 97.49}, "sites": [["Ga", "2a", 0.0755, 0, 0.2341], ["Sn", "2a", 0.3955, 0.9446, 0.6663], ["S", "2a", 0.0653, 0.648, 0.1963], ["S", "2a", 0.127, 0.1717, 0.4437], ["S", "2a", 0.4613, 0.6511, 0.8678]], "relaxed_in": "r²SCAN+rVV10", "starting_structure": "a calculated one from the Alexandria database"}, "ground_state": {"method": "r²SCAN+rVV10", "program": "dft", "energy_above_hull_meV_per_atom": 95, "magnetic_order": "none"}, "notes_on_the_results": {"notes": ["The plasma frequency is 2.63 eV along b, 1.98 at 4° from a and 0.68 at 4° from the normal to the ab plane, with a root mean square of 1.94. On their own k-mesh, these sums have 0.19 states per eV and atom at the Fermi level.", "The resistivity times λ is 28.8 × 10⁻¹⁶ Ω m² along b, 55.7 at 2° from a and 448 at 2° from the normal to the ab plane, with a harmonic mean of 54.7."]}, "run_times": {"this_property": ["r²SCAN+rVV10 single point with band energies, 5 runs (10 atoms, 192 k-points): from 12 s (bands at 111 k-points) to 26 s (bands at 726 k-points) on 16 vCPUs (AMD EPYC), summing to 89 s.", "BoltzTraP2, band interpolation and Boltzmann transport, 3 runs (10 atoms, 2 bands): from 2 s (264 irreducible k-points) to 5 s (726 irreducible k-points) on 4 vCPUs (AMD EPYC), summing to 10 s.", "Together these used 24 vCPU-minutes."]}}